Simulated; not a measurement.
{"formula": "Gd2Pd2O7", "space_group": "Fd-3m", "property": "band gap", "method": {"name": "HSE06, without phonons or spin–orbit coupling", "program": "dft", "known_error": "We have no test on such crystals, and in our tests on nine compounds of Pd, Pt or Ir without moments, none an oxide, fluoride or chloride, HSE06 missed the measured gap by 0.3 eV on average, either way."}, "notes": ["HSE06 with spin–orbit coupling isn't set up here for magnets.", "The remaining notes are on the crystal's structure and ground state.", "r²SCAN can choose the wrong magnetic order, or give one to a crystal that really has none."], "structure": {"origin_choice": 2, "cell": {"a": 10.233}, "sites": [["Gd", "16c", 0, 0, 0], ["Pd", "16d", 0.5, 0.5, 0.5], ["O", "8a", 0.125, 0.125, 0.125], ["O", "48f", 0.4139, 0.125, 0.125]], "relaxed_in": "r²SCAN", "starting_structure": "a guess, made by putting other elements into another crystal's structure, and relaxing or resizing it with learned potentials"}, "values": {"band_gap_eV": 2.43, "gap_type": "indirect", "valence_top_at": "X", "conduction_bottom_at": "Γ", "least_direct_gap_eV": 2.84, "least_direct_gap_at": "Γ", "band_gap_with_spin_orbit_eV": null}, "ground_state": {"method": "r²SCAN", "program": "dft", "energy_above_hull_meV_per_atom": 0, "band_gap_eV": 1.12, "magnetic_order": "antiferromagnetic"}, "run_times": {"this_property": ["HSE06 single point with band energies (22 atoms, 3×3×3 k-mesh, bands at 6 k-points, spin-polarised): 63 s on 16 vCPUs (Intel Xeon)."]}}